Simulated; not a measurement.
{"formula": "SrAl2O4", "space_group": "P2_1", "property": "point defect", "of": {"defect": "Cr on Al's site", "site": ["Al", "2a", 0.2222, 0.3247, 0.7082]}, "method": {"name": "HSE06 supercell at one k-point, with the atoms held where r²SCAN left them after a search in PBEsol, and corrected for its size", "program": "VASP 6.6.1, with our DFT code for the band gap and the permittivities, and pydefect 0.10.1 for the correction", "known_error": "Twelve levels of V to Ni in five semiconductors, none an oxide or halide, lay 0.2 eV too near the valence band on average and up to 0.75."}, "notes": ["VASP then ran HSE06 on six of the defect's structures and on the perfect cell, with the atoms held. Those are the states that were stable in r²SCAN or might become so, and the hybrid hasn't tested any other charge. The valence-band top is the perfect cell's highest level, moved by r²SCAN's step from its k-point to the true top, and the gap of 6.0 eV is HSE06's by our DFT code.", "Only the nearest neighbours are listed, so longer bonds may be left out.", "The remaining notes are on the crystal's structure and ground state.", "The gap in r²SCAN is typically 20 to 30% too narrow, by our tests."], "caution": "Some of these results are doubtful; see the notes after them.", "structure": {"cell": {"a": 5.164, "b": 8.808, "c": 8.445, "beta": 93.5}, "sites": [["Sr", "2a", 0.199, 0, 0.0303], ["Sr", "2a", 0.2516, 0.9929, 0.4898], ["Al", "2a", 0.2, 0.323, 0.32], ["Al", "2a", 0.2222, 0.3247, 0.7082], ["Al", "2a", 0.2713, 0.6547, 0.2], ["Al", "2a", 0.2883, 0.662, 0.8099], ["O", "2a", 0.0623, 0.1985, 0.8287], ["O", "2a", 0.0979, 0.8276, 0.7941], ["O", "2a", 0.1016, 0.5093, 0.7322], ["O", "2a", 0.1181, 0.275, 0.5131], ["O", "2a", 0.3439, 0.5027, 0.3282], ["O", "2a", 0.3541, 0.6064, 0.0082], ["O", "2a", 0.4083, 0.1769, 0.2687], ["O", "2a", 0.4369, 0.8218, 0.2639]], "relaxed_in": "r²SCAN", "starting_structure": "a measured one from the Crystallography Open Database"}, "values": {"host_band_gap_eV": 5.95, "stable_charges": [2, 1, 0, -1], "transition_levels": [{"charges": "+2/+1", "above_valence_band_eV": 0.85, "below_conduction_band_eV": 5.1}, {"charges": "+1/0", "above_valence_band_eV": 3.35, "below_conduction_band_eV": 2.6}, {"charges": "0/-1", "above_valence_band_eV": 4.76, "below_conduction_band_eV": 1.19}]}, "ground_state": {"method": "r²SCAN", "program": "our DFT code", "energy_above_hull_meV_per_atom": 0, "magnetic_order": "none"}, "notes_on_the_results": {"notes": ["Charges from +3 to −3 were calculated, in a supercell of 56 atoms whose images lie 9.6 Å apart. There, at one mean-value k-point, away from Γ, VASP relaxed 42 defect structures with PBEsol, and then, with r²SCAN, the best at each charge that the defect held. A relaxation stops, often at its first step in the second functional, once it is predicted to gain under 4 meV more in the first or 8 meV in the second, and that gain is counted. One that runs out of steps may have up to 50 meV left. The size correction (after Kumagai and Oba) uses a static permittivity of 7.1 to 10.6 by axis. Of three sites it is on the one that is lowest at a charge of +3, by 0.06 and 0.13 eV in PBEsol. Its other charges were started only there, and on another site its levels may differ. Of the four sites that Al has, only three were calculated.", "As the Fermi level rises through the gap, the defect's charge goes from +2 to +1, then 0, then −1. (+2/+1) lies 0.85 eV above the valence-band top and 5.10 eV below the conduction-band bottom. (+1/0) lies 3.35 eV above the valence-band top and 2.60 eV below the conduction-band bottom. (0/−1) lies 4.76 eV above the valence-band top and 1.19 eV below the conduction-band bottom.", "Counting from the valence-band top, the study from r²SCAN's energies, in the same gap, has (+3/+2) at 0.17 eV; (+2/+1) at 1.33 eV; (+1/0) at 3.70 eV; (0/−1) at 4.98 eV.", "At a charge of +2, with one unpaired electron and 95% of the atoms' spin on one Cr, it has 4 O at 1.70 Å, where Al had 4 O at 1.76 Å. At a charge of +1, with two unpaired electrons and 96% of the atoms' spin on one Cr, it has 4 O at 1.77 Å, where Al had 4 O at 1.76 Å. At a charge of 0, with three unpaired electrons and 96% of the atoms' spin on one Cr, it has 4 O at 1.84 to 1.90 Å, where Al had 4 O at 1.76 Å. At a charge of −1, with four unpaired electrons and 97% of the atoms' spin on one Cr, it has 4 O at 1.95 to 2.00 Å, where Al had 4 O at 1.76 Å.", "At a charge of +3, HSE06 leaves a force of 1.0 eV/Å, net of any in the perfect cell, on an atom of a localised state that misses being stable by 0.42 eV, so that state might gain up to some tenths of an eV by relaxing.", "At a charge of +1 and −1 at least one starting structure didn't settle, or rearranged the whole cell, and is left out. Where Cr has a partly filled d or f shell, its levels are less sure, since its structures and spins are r²SCAN's, and a hybrid too can misplace such a shell.", "HSE06 often makes so wide a gap too narrow, by a few tenths of an eV or, in the widest, by over 2 eV, so levels may lie further from one edge or both than is given, and one just inside the true gap may be missed."]}, "run_times": {"this_property": ["Our DFT code, r²SCAN single point (28 atoms, 24 k-points): 19 s on 4 vCPUs (AMD EPYC).", "Our DFT code, HSE06 single point with band energies (28 atoms, 16 k-points, bands at 1 k-point): 72 s on 16 vCPUs (AMD EPYC).", "Our DFT code, r²SCAN single point with band energies (28 atoms, 54 k-points, bands at 4 k-points): 8 s on 16 vCPUs (AMD EPYC).", "Our DFT code, r²SCAN DFPT Γ-point phonons, permittivity and Born charges with their ground state (28 atoms, 24 k-points, further k-points of its own for the field's response): 69 s on 16 vCPUs (AMD EPYC).", "pydefect, finite-size charge corrections, 46 runs: 2 to 5 s each on 4 vCPUs (AMD EPYC), summing to 2.1 min.", "Its runs, timed or not, include those on the perfect crystal, and the semilocal search for the defect's structures."]}}